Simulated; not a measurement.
{"formula": "RbTl2HCl4", "space_group": "Fmm2", "property": "refractive index and optical absorption", "method": {"name": "r²SCAN+rVV10 by independent particles, moved to HSE06's gap, without excitons, local fields, phonons or spin–orbit coupling", "program": "dft", "known_error": "In our tests on 54 crystals with direct gaps over 1.2 eV, it missed the refractive index measured below the gap by 3% on average, while Abbe numbers were about a quarter too high, and absorption near the edge was often only half the measured."}, "notes": ["If p, d or f levels of Tl form a band edge, spin–orbit coupling mixes them, which can brighten a weak or forbidden transition, though not one that parity forbids, and can shrink the spread between polarisations.", "The onsets share the error of HSE06's gap. In our tests on ten halides of Tl or Pb, HSE06 without spin–orbit coupling missed the measured gap by 0.3 eV on average, either way.", "In our tests on five halides of Tl or Pb, HSE06's gap with the coupling was 0.4 to 1.0 eV narrower than the measured one.", "Coordinates of k are in the reciprocal axes of the conventional cell.", "The remaining notes are on the crystal's structure and ground state.", "Without spin–orbit coupling, the gap in r²SCAN+rVV10 of a halide of Tl or Pb is typically about 10% too narrow.", "With spin–orbit coupling a gap in r²SCAN+rVV10 is usually too narrow, so it needn't be nearer the real one than the gap without."], "caution": "Some of these results are doubtful; see the notes after them.", "structure": {"cell": {"a": 8.773, "b": 13.003, "c": 8.961}, "sites": [["Rb", "4a", 0, 0, 0], ["Tl", "8b", 0.25, 0.25, 0.2237], ["H", "4a", 0, 0, 0.6607], ["Cl", "8c", 0, 0.2436, 0.9755], ["Cl", "8d", 0.177, 0, 0.6754]], "relaxed_in": "r²SCAN+rVV10", "starting_structure": "a calculated one from the Alexandria database"}, "values": {"refractive_index_at_long_wavelengths": 1.82, "electronic_permittivity": 3.31, "refractive_index_at_589_nm": 1.88, "refractive_index_at_589_nm_by_polarisation": {"along a": 1.97, "along b": 1.77, "along c": 1.89}, "birefringence_at_long_wavelengths": 0.171, "birefringence_at_589_nm": 0.198, "abbe_number": 19, "onset_of_direct_absorption_at_1_per_μm_eV": 3.65, "onset_above_band_gap_eV": 0.13, "onset_of_direct_absorption_at_10_per_μm_eV": 4.49, "direct_absorption_at_589_nm_per_μm": 0, "efficiency_of_an_ideal_solar_cell_0.5_μm_thick_by_direct_absorption_percent": 0.7}, "ground_state": {"method": "r²SCAN+rVV10", "program": "dft", "energy_above_hull_meV_per_atom": 92, "magnetic_order": "none"}, "notes_on_the_results": {"notes": ["Every transition is moved up by 0.52 eV, which makes the least direct gap 3.53 eV, as in HSE06. That is also its band gap, to within 0.02 eV.", "The transition across r²SCAN+rVV10's least direct gap, at the zone-boundary point k = (1, 0, 0), is weak: its Kane energy 2|p|²/m is 0.01 eV, as a mean over polarisations (0.00 along a, 0.03 along b and 0.00 along c). The first transition at that point whose mean Kane energy is 1 eV or more lies 0.16 eV higher.", "Some polarisation reaches 1 per μm at 3.63 eV, and at 4.18 eV all of them do, a spread of 0.55 eV. By axis, it is first reached at 3.63 eV along a, 4.18 eV along b and 3.93 eV along c.", "Up to 11 eV, the mean ε₂, smoothed by 0.1 eV, has peaks of 4.8 at 6.6 eV and 3.2 at 9.0 eV.", "Spin–orbit coupling, which is left out, narrows the least direct gap by 0.27 eV, and may move the onsets by as much."]}, "run_times": {"this_property": ["HSE06 single point with band energies (8 atoms, 45 k-points, bands at 2 k-points): 11 s on 16 vCPUs (Intel Xeon).", "r²SCAN+rVV10 single point with independent-particle optics (8 atoms, 75 k-points, 77 bands, k·p interpolation between the k-points): 58 s on 4 vCPUs (Intel Xeon).", "r²SCAN+rVV10 single point with independent-particle optics (8 atoms, 75 k-points, 1 k-point for the optics, 19 empty bands): 40 s on 4 vCPUs (Intel Xeon).", "Together these used 9.5 vCPU-minutes."]}}